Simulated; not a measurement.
{"formula": "MgAg2In", "space_group": "P6_3/mmc", "property": "orbital make-up of the electronic states", "method": {"name": "r²SCAN, with Löwdin's projections of the states", "program": "our DFT code", "known_error": "In our tests on 61 crystals, our DFT code and VASP agreed within 0.05 eV on a centre and 1 point on a share nine times in ten, but another choice of orbitals often changes a share by 10 to 60% of itself, and typically moves a centre by 0.1 eV, or by 0.3 for an early metal's d and 0.7 for a metal's p."}, "notes": ["Our DFT code projects the states on free atoms' orbitals, made orthogonal by Löwdin's method, and our own script averages over energy, so counts and shares are approximate.", "A shell's centre is the mean energy of the middle 80% of its filled states, over all its element's atoms, and its marks are the means around their 10% and 90% points. Its count includes its share of the bonds, so a formally empty shell has one too.", "Energies are from the Fermi level, and states are counted down to −12 eV, or −17 for In 5s and In 5p. A shell may have gaps between its marks, so its centre is a mean and needn't be a level. Weight in a distant band can pull a mark far out, and the centre too.", "Densities of states are of both spins, and are converged to about 5%, except beside narrow peaks and in dips. Those at the Fermi level are averaged over about 0.1 eV, so beside a steep edge they take in its tail.", "The rest of the states lies in shells that aren't named, such as most elements' outer s, or in no orbital, as between the atoms. Most metals' empty p shells aren't projected on, so their neighbours' counts and shares take in part of that weight.", "These states are calculated without spin–orbit coupling, which would split In 5p."], "values": {"filled_shells": {"Ag 4d": {"electrons_per_atom": 9.8, "centre_eV": -5.48, "lower_mark_eV": -6.3, "upper_mark_eV": -4.5}, "In 5s": {"electrons_per_atom": 1.5, "centre_eV": -5.89, "lower_mark_eV": -8.1, "upper_mark_eV": -1.7}, "In 5p": {"electrons_per_atom": 3.0, "centre_eV": -2.76, "lower_mark_eV": -6.2, "upper_mark_eV": -0.6}}, "states_at_the_fermi_level_per_eV_per_atom": 0.22, "mean_states_per_eV_per_atom_in_ranges_from_the_fermi_level": {"−1.5 to 0 eV": 0.31, "−0.3 to 0 eV": 0.23, "0 to 0.3 eV": 0.2, "0 to 1.5 eV": 0.21}, "shares_at_the_fermi_level_percent": {"In 5p": 53, "Ag 4d": 8, "In 5s": 5, "the rest": 35}, "states_at_the_fermi_level_per_eV_per_atom_of_its_element": {"Ag 4d": 0.034, "In 5s": 0.043, "In 5p": 0.46}}, "structure": {"cell": {"a": 4.66, "c": 8.365}, "sites": [["Mg", "2a", 0, 0, 0], ["Ag", "4f", "1/3", "2/3", 0.5859], ["In", "2c", "1/3", "2/3", 0.25]], "relaxed_in": "r²SCAN", "starting_structure": "a calculated one from the Open Quantum Materials Database"}, "ground_state": {"method": "r²SCAN", "program": "our DFT code", "energy_above_hull_meV_per_atom": 15, "magnetic_order": "none"}, "notes_on_the_results": {"notes": ["Within 1.5 eV of the Fermi level the density of states, per eV and atom and averaged over about 0.1 eV, is highest (0.40) at −0.90 eV. Within 1.5 eV of the Fermi level it is lowest (0.16) at +0.95 eV.", "The remaining notes are on the crystal's structure and ground state.", "The crystal lies 15 meV per atom above another structure of this formula, one from the Materials Project in space group Fm-3m."]}, "run_times": {"this_property": ["Our DFT code, r²SCAN single point with density of states (8 atoms, 405 k-points, 2,048-point k-mesh for the density of states): 42 s on 4 vCPUs (Intel Xeon)."]}}